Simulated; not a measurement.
{"material": "amorphous Hf₅₄Ta₄₆ oxide", "family": "amorphous high-κ oxides", "design": {"base": "Ta", "second": "Hf", "second_percent": 54, "third": null, "third_percent": 0, "fourth": null, "fourth_percent": 0, "nitrogen": 0}, "nominal_atomic_percent": {"Hf": 16.72, "O": 69.04, "Ta": 14.24}, "method": "One cell of this glass, which learned potentials quenched from the melt and DFT then relaxed. One cell's values scatter about the glass's. Springs kept the hot anions from pairing. So fast a quench leaves more disorder than a real glass has, and the composition may really crystallise or unmix. VASP then calculated the cells in r²SCAN+rVV10 at one k-point, without spin. A cell counts as relaxed if no force is over 0.15 eV/Å. A learned potential proposes how the ions follow a strain or a field, and directions in which it slides are pinned. That can leave one cell's modulus a fifth too high. The moduli are Voigt's averages, an upper bound. Neighbours are counted within 1.32 times the cation's usual distance to its three nearest anions, and their means are over the cations. The mean bond length averages each kind of bond's median. The formation energy is from the elements' crystals and molecules, whose runs had their own cutoff and k-meshes, with no correction. The electrons' responses are plain r²SCAN's. The spectrum is of independent electrons on a finer mesh, with the empty bands raised by HSE06's shift. Tauc's line is fitted where α is 30,000 to 200,000 per cm, and no gap is given where it ends well below the cells' lowest transitions. The index is at 633 nm, from ε∞ in a finite field, with that spectrum's dispersion.", "check_against_measurements": {"summary": "Against measurements on dense films and bulk glasses of oxides and oxynitrides, this method's mean error, and its root-mean-square error in a change, were: density 1% low and 5% (45 cases); Young's modulus 18% low and 21% (29 cases); index 1% high and 3% (34 cases); dielectric constant κ 3% low and 37% (76 cases); Tauc gap 13% low and 23% (31 cases, and 1 with no value). Over amorphous materials of all sorts, they were 1% high and 2% for 50 bond lengths, and 1% high and 13% for 53 coordination numbers. No formation energy or thermal conductivity was compared.", "properties": {"density": {"bar": "met", "least_change_taken_as_resolved": "12%"}, "Young's modulus": {"bar": "missed, with an error in a change of 21% (23% among films), against a bar of 11% and 64% for predicting no change", "least_change_taken_as_resolved": "26%"}, "refractive index": {"bar": "missed, with an error in a change of 4.1% among films, against a bar of 3.5% and 19% for predicting no change", "least_change_taken_as_resolved": "7%"}, "dielectric constant κ": {"bar": "missed, with an error in a change of 37% (45% among films), against a bar of 15% and 90% for predicting no change", "least_change_taken_as_resolved": "57%"}, "Tauc gap": {"bar": "missed, with an error in a change of 23%, against a bar of 9% and 39% for predicting no change", "least_change_taken_as_resolved": "26%"}, "mean bond length": {"bar": "missed, with an error in a change of 2.7% among films, against a bar of 2% and 22% for predicting no change", "least_change_taken_as_resolved": "4%"}, "mean coordination number": {"bar": "missed, with an error in a change of 13% (15% among films), against a bar of 10% and 69% for predicting no change", "least_change_taken_as_resolved": "17%"}}}, "atoms_in_the_cell": {"Hf": 17, "O": 69, "Ta": 14}, "density_g_per_cm3": 8.973, "youngs_modulus_gpa": 147.284, "mean_coordination": 6.323, "mean_bond_length_angstrom": 2.063, "formation_energy_ev_per_atom": -3.382, "bulk_modulus_gpa": 117.739, "shear_modulus_gpa": 57.02, "failures": [], "structure_from_the_learned_potential": {"cubic_cell_side_angstrom": 10.759, "positions_angstrom": {"Hf": [[2.627, 2.005, 7.359], [5.212, 1.666, 9.521], [6.383, 6.252, 4.859], [6.267, 8.96, 7.777], [1.51, 0.23, 2.067], [7.587, 3.086, 4.418], [5.229, 1.809, 2.014], [8.197, 2.937, 7.602], [7.3, 8.278, 2.84], [10.322, 5.974, 9.805], [7.639, 3.683, 0.287], [8.692, 1.149, 1.787], [2.512, 3.163, 3.581], [9.032, 6.203, 6.133], [2.572, 8.1, 0.339], [5.294, 0.958, 5.629], [6.976, 5.978, 8.715]], "O": [[3.885, 10.429, 4.827], [7.387, 3.157, 2.283], [8.554, 4.878, 9.644], [2.778, 8.116, 4.536], [0.086, 6.069, 4.403], [9.123, 1.886, 3.651], [6.574, 7.805, 9.348], [4.902, 4.977, 8.08], [3.808, 2.547, 5.498], [5.832, 4.228, 5.128], [7.739, 4.784, 7.162], [4.296, 8.667, 7.358], [3.587, 2.848, 9.243], [9.013, 6.774, 8.201], [8.002, 9.935, 3.71], [8.15, 5.047, 4.621], [9.695, 0.118, 5.639], [2.202, 6.519, 6.73], [6.899, 7.082, 6.815], [0.908, 9.321, 0.756], [0.691, 7.279, 8.641], [6.979, 2.668, 9.228], [1.426, 9.096, 6.943], [3.567, 4.881, 0.323], [5.663, 8.09, 4.245], [6.33, 5.403, 0.089], [1.058, 3.309, 5.252], [2.564, 4.076, 7.283], [9.531, 7.689, 2.285], [6.606, 10.084, 5.985], [4.443, 1.066, 7.587], [1.34, 4.521, 2.582], [9.214, 10.723, 10.747], [8.316, 9.381, 7.611], [9.676, 7.989, 10.138], [10.535, 5.107, 6.903], [6.034, 1.625, 3.895], [6.157, 10.482, 9.24], [7.631, 8.865, 0.926], [4.58, 8.5, 0.099], [9.773, 2.327, 8.564], [1.417, 1.409, 8.71], [1.529, 0.89, 5.955], [3.251, 1.5, 2.52], [5.569, 3.024, 0.443], [9.906, 8.167, 6.177], [0.949, 1.341, 0.533], [5.566, 9.387, 2.277], [6.923, 2.087, 6.277], [8.105, 7.587, 4.658], [6.846, 0.643, 1.282], [9.308, 2.858, 5.821], [4.624, 0.546, 0.343], [3.138, 6.701, 9.406], [2.466, 9.156, 9.449], [9.217, 2.418, 0.362], [4.462, 3.823, 2.662], [1.007, 6.699, 0.831], [10.587, 10.231, 8.763], [4.624, 6.323, 5.762], [2.945, 9.379, 2.022], [2.924, 4.862, 4.743], [1.16, 4.718, 9.573], [6.333, 6.186, 2.714], [3.867, 6.828, 2.062], [0.908, 1.817, 3.336], [1.068, 10.03, 3.898], [9.596, 5.106, 1.246], [10.111, 10.555, 2.258]], "Ta": [[10.594, 1.148, 9.767], [5.022, 5.234, 1.519], [9.787, 9.078, 0.948], [2.146, 9.827, 5.314], [4.302, 4.595, 6.201], [0.09, 5.898, 2.305], [5.942, 9.694, 0.285], [1.232, 5.263, 5.735], [2.679, 7.991, 7.986], [10.599, 1.729, 4.965], [10.107, 8.587, 8.108], [3.007, 4.719, 9.299], [4.074, 8.357, 3.211], [8.445, 9.49, 5.516]]}}, "structure_relaxed_by_dft": {"cubic_cell_side_angstrom": 10.728, "positions_angstrom": {"Hf": [[2.49, 2.105, 7.25], [5.104, 1.569, 9.454], [6.464, 6.211, 4.993], [6.171, 9.053, 7.762], [1.414, 0.191, 2.109], [7.604, 3.158, 4.251], [5.184, 1.757, 1.934], [8.041, 3.178, 7.526], [7.347, 8.228, 2.9], [10.131, 5.805, 9.461], [7.406, 3.588, 0.082], [8.68, 1.171, 1.697], [2.464, 3.114, 3.561], [9.288, 6.155, 5.901], [2.678, 8.009, 0.821], [5.315, 1.021, 5.582], [6.865, 6.112, 8.484]], "O": [[3.892, 10.352, 4.758], [7.382, 3.082, 2.118], [8.31, 4.66, 9.198], [2.762, 8.09, 4.646], [0.134, 5.928, 4.505], [9.121, 1.86, 3.61], [6.551, 7.891, 9.377], [5.459, 4.58, 7.783], [3.795, 2.536, 5.384], [5.864, 4.234, 4.813], [7.687, 5.096, 6.665], [4.154, 8.902, 7.34], [3.51, 2.89, 9.292], [8.937, 6.802, 8.01], [8.0, 9.883, 3.804], [8.322, 5.069, 4.26], [9.655, 0.194, 5.765], [2.097, 6.66, 6.58], [6.493, 7.26, 6.89], [0.927, 9.184, 0.9], [0.732, 7.172, 8.606], [6.879, 2.475, 9.078], [1.384, 9.079, 7.087], [3.486, 5.471, 0.355], [5.749, 8.072, 4.386], [6.281, 5.365, 0.189], [1.137, 3.146, 5.521], [2.707, 4.198, 7.286], [9.431, 7.594, 2.33], [6.602, 10.177, 6.043], [4.317, 1.157, 7.505], [1.034, 4.264, 2.642], [9.16, 10.634, 10.72], [8.311, 9.313, 7.62], [9.708, 7.844, 10.09], [10.597, 5.071, 7.083], [5.997, 1.623, 3.81], [6.095, 10.464, 9.246], [7.656, 8.782, 0.965], [4.656, 8.264, 0.263], [9.467, 2.118, 8.317], [1.252, 1.701, 8.657], [1.531, 0.814, 5.999], [3.205, 1.535, 2.469], [5.477, 2.877, 0.304], [9.984, 8.207, 6.124], [0.821, 1.25, 0.535], [5.641, 9.365, 2.324], [6.802, 2.27, 6.191], [8.103, 7.551, 4.82], [6.846, 0.597, 1.251], [9.21, 2.987, 5.74], [4.587, 0.415, 0.363], [3.619, 6.314, 8.658], [2.538, 8.68, 9.692], [9.138, 2.43, 0.19], [4.401, 3.917, 2.492], [1.236, 6.707, 1.521], [10.605, 10.203, 8.805], [4.598, 6.182, 5.769], [3.003, 9.5, 2.161], [2.894, 4.791, 4.685], [1.138, 4.718, 9.637], [6.388, 6.258, 2.795], [3.931, 7.023, 2.396], [0.914, 1.73, 3.453], [0.984, 9.917, 3.998], [9.717, 5.291, 0.758], [10.024, 10.467, 2.255]], "Ta": [[10.427, 1.196, 9.683], [4.986, 5.499, 1.647], [9.758, 8.98, 0.93], [2.074, 9.735, 5.406], [4.462, 4.413, 6.132], [10.66, 5.767, 2.33], [5.961, 9.553, 0.29], [1.372, 5.188, 5.838], [2.725, 7.893, 8.03], [10.507, 1.746, 5.032], [10.177, 8.553, 8.086], [2.953, 4.691, 9.409], [4.181, 8.665, 3.539], [8.462, 9.479, 5.599]]}}, "run_times": ["melt and quench on the learned potential PET-MAD-S 1.6, 5 runs (97 to 100 atoms): 3,500 to 10,073 s each on 4 vCPUs (AMD EPYC, Intel Xeon).", "r²SCAN+rVV10 relaxation in VASP, 6 runs (97 to 100 atoms): 638 to 3,005 s each on 16 vCPUs (AMD EPYC, Intel Xeon).", "r²SCAN response to a field in VASP, 4 runs (97 to 100 atoms): 885 to 4,240 s each on 16 vCPUs (AMD EPYC, Intel Xeon).", "r²SCAN+rVV10 force constants in VASP, 4 runs (97 to 100 atoms): 803 to 1,033 s each on 16 vCPUs (AMD EPYC).", "r²SCAN+rVV10 elastic constants in VASP, 6 runs (97 to 100 atoms): 777 to 1,349 s each on 16 vCPUs (AMD EPYC, Intel Xeon).", "HSE06 levels in VASP, 4 runs (97 to 100 atoms): 179 to 329 s each on 16 vCPUs (AMD EPYC, Intel Xeon).", "r²SCAN optical spectrum in VASP, 4 runs (97 to 100 atoms): 544 to 619 s each on 16 vCPUs (Intel Xeon).", "melt and quench on the learned potential PET-MAD-S 1.6 (with VASP's single points, to correct its pressure) (97 atoms): 5,157 s on 4 vCPUs (AMD EPYC)."]}